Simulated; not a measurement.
{"material": "amorphous SiO₂/largely crystalline HfO₂ with an oxide layer of 75% Ce and 25% Sr", "family": "dipole layers between amorphous silica and largely crystalline hafnia", "design": {"dopant": "Sr", "codopant": "Ce", "share": 75}, "added_cations_1e14_per_cm2": {"Ce": 5.44, "Sr": 1.81}, "method": "Learned potentials made this structure. NEP89 quenched the two films, and PET-MAD relaxed them, and then, with every mass set to 25 u, melted the middle of the stack at 5000 K, held it at 3200 K for 4.5 ps, cooled it to 1400 K in 9 ps and then to 100 K, and relaxed it. r²SCAN at 500 eV (PAW, Γ point, dipole correction) then relaxed it for up to 12 steps, towards 0.12 eV/Å. Atoms tagged 0 stayed where the potentials put them, and those tagged 2 moved as one body. The undoped stacks' and crystalline oxides' values were calculated beforehand in the DFT code, with the same PAW files. A threshold shift is the vacuum step of a blank, which is the same stack with a layer of HfO₂, less this stack's.", "check_against_measurements": "This method missed its check: for six elements, differences between mean shifts were 0.32 V off, where 0.25 was allowed and predicting no change gives 0.44. That supports a large change's direction, and not its size. The other quantities are unchecked. No measured shift was compared for Ce. Measured with Sr alone, in other stacks: the most negative of five caps of unknown dose (Kirsch et al., Applied Physics Letters, 2008), whose shifts were 0.25 to 0.6 V in size (Sivasubramani et al., VLSI Symposium 2007).", "limits": "There is no silicon channel, gate metal or fixed charge, and the layer was put at the interface by hand. The potentials have no explicit long-range electrostatics. PET-MAD's energies favour large dipoles more than r²SCAN's do, so it probably exaggerates differences between layers. The slab's free faces can set its gap. The melt's height is fixed by an assumed volume for each oxide, which the added thickness mostly repeats.", "note": "This is one small glass. Its step scatters from glass to glass by 0.6 to 1.2 V, depending on the layer, so only the mean of many is a prediction. A state's shares are as the DFT code divides it among the atoms, and another division would give other shares.", "zero_of_the_shifts": "The blank only adds HfO₂ to HfO₂, which should shift nothing, yet its vacuum step lies 0.26 ± 0.05 V from that of the stack with no layer, for an unknown cause. So the zero of these shifts is unsure by about that much, and those from the blank were mostly more negative than the measured ones.", "threshold_shift_of_all_cells_V": {"mean": -0.599, "standard_error": 0.063, "cells": 122, "mean_from_the_stack_with_no_layer": -0.347}, "r2SCAN": {"vacuum_step_hafnia_less_silica_eV": -1.714, "slab_gap_eV": 1.223, "highest_filled_state_shares": {"O": 0.95, "Si": 0.04, "Hf": 0.0, "Ce": 0.0, "Sr": 0.01}, "lowest_empty_state_shares": {"O": 0.04, "Si": 0.0, "Hf": 0.0, "Ce": 0.96, "Sr": 0.0}, "threshold_shift_V": 0.424, "largest_force_left_eV_per_angstrom": 0.076, "dopants": {"Ce": {"effective_coordination_number": 5.13, "oxygen_bond_angstrom": 2.244, "share_of_its_oxygens_on_Si": 0.42, "share_of_its_oxygens_on_Hf": 0.58}, "Sr": {"effective_coordination_number": 4.53, "oxygen_bond_angstrom": 2.497, "share_of_its_oxygens_on_Si": 0.73, "share_of_its_oxygens_on_Hf": 0.27}}, "Si_O_Si_bridges": 40, "oxygens_on_one_Si": 17, "O_O_bonds": 0}, "structure_from_the_learned_potentials": {"cell_angstrom": [10.5, 10.5, 30.0], "elements": "O Si O Si O O O Si Si Si Si O O O O O O O Si O O O O O O O O Si Si O O O Si Si Si Si O O O O O Si O Si Si O O Si O O O Si Si Si O O Si O O O O O O O O O O Si Si O O Si O O O Hf Hf O O O O Hf Hf O O Hf O O O Hf Hf O Hf O O O O O O Hf Hf Hf O Hf Hf O O O O O O O O O Hf Hf Hf O O O O Hf Hf O O O Hf O O Hf O Hf Hf O Hf O O O O Hf O O O O Ce Ce O O Ce O Ce O Ce Sr O O O O O Sr O O O O Ce O", "tags": "0001110010001000011100110010001011000011000011100001111111001111101111101221112211222212211111211122221112111111111222212222221111212121221222221111111111111111111111", "positions_angstrom": [[5.39, 8.342, 6.11], [2.246, 3.444, 6.194], [2.34, 6.485, 8.178], [3.567, 9.102, 11.083], [9.097, 5.233, 10.942], [0.361, 6.617, 18.376], [1.194, 2.421, 5.476], [0.856, 8.887, 6.692], [7.796, 4.385, 10.433], [4.861, 2.137, 6.808], [2.404, 6.354, 6.549], [0.125, 1.775, 7.801], [9.768, 9.17, 10.604], [1.341, 10.381, 6.255], [5.27, 7.155, 8.426], [6.27, 3.005, 6.82], [5.158, 4.375, 8.669], [3.733, 2.987, 10.705], [2.798, 1.641, 11.081], [8.889, 8.408, 17.878], [3.773, 2.955, 5.902], [7.704, 4.504, 8.704], [10.248, 3.698, 13.283], [0.354, 5.638, 14.497], [3.962, 6.274, 6.18], [1.108, 8.76, 8.29], [2.605, 8.1, 10.263], [6.443, 4.4, 7.673], [5.823, 9.786, 6.724], [7.312, 9.922, 6.135], [7.685, 0.206, 10.659], [1.628, 7.661, 5.954], [9.551, 4.61, 14.449], [7.099, 1.645, 11.18], [0.986, 2.712, 8.781], [5.941, 8.342, 9.281], [6.418, 5.698, 6.681], [5.719, 9.681, 8.352], [3.554, 8.734, 12.635], [8.307, 8.93, 12.816], [4.353, 1.982, 8.36], [0.433, 1.247, 6.298], [5.031, 0.62, 6.25], [8.786, 10.09, 6.688], [9.82, 8.848, 12.226], [5.143, 8.561, 10.7], [8.954, 6.228, 16.467], [1.553, 7.498, 9.192], [9.752, 8.802, 6.425], [9.444, 0.815, 5.836], [1.853, 4.984, 5.859], [1.296, 4.658, 13.485], [0.161, 5.101, 10.585], [3.525, 5.963, 15.254], [0.18, 7.522, 12.59], [2.534, 1.628, 12.655], [9.906, 7.394, 17.11], [6.065, 2.145, 10.065], [0.121, 3.906, 9.429], [8.699, 10.322, 8.303], [7.522, 8.292, 9.594], [6.437, 4.914, 11.062], [8.176, 2.858, 11.06], [0.492, 6.544, 9.896], [1.558, 1.823, 10.026], [2.088, 3.343, 7.793], [1.297, 4.891, 11.796], [8.475, 9.636, 9.752], [4.832, 2.99, 9.513], [6.432, 1.164, 12.586], [3.469, 0.166, 10.69], [5.295, 6.881, 6.824], [3.473, 0.144, 19.849], [7.721, 0.63, 24.52], [7.393, 9.38, 22.706], [4.854, 5.88, 20.386], [2.393, 0.27, 18.052], [0.846, 7.511, 20.848], [10.162, 0.635, 24.469], [4.864, 9.386, 22.51], [8.844, 0.888, 19.987], [6.871, 6.253, 15.177], [1.031, 4.13, 22.995], [2.47, 4.128, 24.522], [4.912, 7.634, 24.468], [8.867, 5.88, 24.095], [8.712, 3.551, 20.557], [7.721, 4.13, 24.524], [2.144, 2.38, 22.707], [10.393, 2.537, 20.232], [7.256, 7.542, 18.79], [7.383, 2.943, 18.238], [8.649, 4.329, 17.534], [3.612, 7.555, 20.212], [2.471, 0.629, 24.521], [9.645, 3.666, 15.809], [0.241, 9.894, 13.055], [0.736, 0.702, 20.954], [7.393, 2.381, 22.708], [3.616, 5.879, 24.096], [3.616, 9.378, 24.095], [6.281, 4.131, 22.996], [5.005, 5.365, 14.976], [9.889, 6.035, 20.379], [9.882, 9.701, 20.348], [2.143, 9.38, 22.707], [6.005, 4.071, 20.911], [3.629, 4.548, 19.525], [2.918, 5.298, 16.614], [0.791, 4.27, 20.878], [10.318, 3.469, 18.358], [5.797, 6.016, 18.656], [8.142, 5.219, 14.059], [5.139, 2.349, 19.084], [4.802, 8.89, 16.607], [1.03, 0.63, 22.996], [8.867, 2.38, 24.097], [10.162, 4.135, 24.465], [10.116, 2.387, 22.511], [2.688, 5.788, 13.807], [7.722, 7.63, 24.521], [1.031, 7.63, 22.993], [8.866, 9.38, 24.096], [2.471, 7.628, 24.519], [10.115, 9.389, 22.509], [10.115, 5.889, 22.51], [4.972, 9.434, 20.347], [5.827, 9.088, 18.579], [3.928, 2.823, 16.309], [1.933, 7.755, 19.1], [2.143, 5.878, 22.707], [7.133, 2.383, 20.11], [6.281, 7.63, 22.995], [6.458, 7.636, 16.619], [6.28, 0.629, 22.995], [6.159, 7.624, 20.791], [7.394, 5.879, 22.709], [10.162, 7.635, 24.466], [1.919, 3.475, 14.523], [3.616, 2.379, 24.097], [4.866, 2.386, 22.513], [4.911, 4.134, 24.468], [4.912, 0.631, 24.467], [4.865, 5.888, 22.511], [1.526, 8.249, 14.131], [3.644, 1.182, 14.863], [0.439, 8.083, 16.089], [1.531, 1.392, 16.475], [6.261, 9.392, 13.013], [8.827, 7.876, 20.387], [5.16, 4.035, 17.508], [3.623, 7.579, 15.462], [3.627, 2.488, 20.404], [0.355, 1.502, 13.985], [6.167, 7.385, 13.619], [1.997, 2.136, 18.949], [0.882, 9.495, 18.949], [6.909, 4.62, 16.448], [8.414, 5.743, 19.035], [4.719, 5.926, 12.156], [2.341, 10.151, 14.772], [5.342, 9.957, 14.917], [3.058, 8.716, 17.793], [6.132, 0.589, 20.881], [1.571, 3.465, 16.809], [4.06, 0.307, 16.948]]}, "structure_after_r2SCAN": {"cell_angstrom": [10.5, 10.5, 30.0], "elements": "O Si O Si O O O Si Si Si Si O O O O O O O Si O O O O O O O O Si Si O O O Si Si Si Si O O O O O Si O Si Si O O Si O O O Si Si Si O O Si O O O O O O O O O O Si Si O O Si O O O Hf Hf O O O O Hf Hf O O Hf O O O Hf Hf O Hf O O O O O O Hf Hf Hf O Hf Hf O O O O O O O O O Hf Hf Hf O O O O Hf Hf O O O Hf O O Hf O Hf Hf O Hf O O O O Hf O O O O Ce Ce O O Ce O Ce O Ce Sr O O O O O Sr O O O O Ce O", "tags": "0001110010001000011100110010001011000011000011100001111111001111101111101221112211222212211111211122221112111111111222212222221111212121221222221111111111111111111111", "positions_angstrom": [[5.39, 8.342, 6.11], [2.246, 3.444, 6.194], [2.34, 6.485, 8.178], [3.542, 9.154, 11.029], [9.064, 5.295, 10.885], [0.121, 6.877, 18.099], [1.194, 2.421, 5.476], [0.856, 8.887, 6.692], [7.794, 4.4, 10.406], [4.861, 2.137, 6.808], [2.404, 6.354, 6.549], [0.125, 1.775, 7.801], [9.749, 9.258, 10.566], [1.341, 10.381, 6.255], [5.27, 7.155, 8.426], [6.27, 3.005, 6.82], [5.158, 4.375, 8.669], [3.732, 2.996, 10.679], [2.803, 1.651, 11.004], [8.69, 8.72, 17.596], [3.773, 2.955, 5.902], [7.704, 4.504, 8.704], [10.181, 3.916, 13.095], [0.334, 5.773, 14.415], [3.962, 6.274, 6.18], [1.108, 8.76, 8.29], [2.587, 8.087, 10.287], [6.443, 4.4, 7.673], [5.823, 9.786, 6.724], [7.312, 9.922, 6.135], [7.6, 0.206, 10.66], [1.628, 7.661, 5.954], [9.464, 4.845, 14.229], [7.114, 1.707, 11.137], [0.986, 2.712, 8.781], [5.941, 8.342, 9.281], [6.418, 5.698, 6.681], [5.719, 9.681, 8.352], [3.488, 8.932, 12.597], [8.31, 9.072, 12.83], [4.353, 1.982, 8.36], [0.433, 1.247, 6.298], [5.031, 0.62, 6.25], [8.786, 10.09, 6.688], [9.795, 8.976, 12.183], [5.103, 8.566, 10.674], [8.766, 6.521, 16.183], [1.553, 7.498, 9.192], [9.752, 8.802, 6.425], [9.444, 0.815, 5.836], [1.853, 4.984, 5.859], [1.249, 4.842, 13.328], [0.119, 5.155, 10.504], [3.461, 6.191, 15.031], [0.144, 7.652, 12.534], [2.512, 1.635, 12.57], [9.698, 7.687, 16.848], [6.087, 2.175, 10.016], [0.121, 3.906, 9.429], [8.699, 10.322, 8.303], [7.508, 8.296, 9.631], [6.417, 4.863, 11.044], [8.228, 2.872, 11.0], [0.41, 6.595, 9.809], [1.536, 1.81, 10.011], [2.088, 3.343, 7.793], [1.31, 5.013, 11.659], [8.435, 9.664, 9.741], [4.837, 3.0, 9.494], [6.429, 1.329, 12.558], [3.498, 0.204, 10.583], [5.295, 6.881, 6.824], [3.206, 0.46, 19.546], [7.419, 0.959, 24.183], [7.091, 9.709, 22.369], [4.586, 6.196, 20.056], [2.17, 0.554, 17.719], [0.58, 7.854, 20.513], [9.86, 0.964, 24.132], [4.562, 9.715, 22.173], [8.567, 1.183, 19.662], [6.825, 6.516, 14.958], [0.729, 4.459, 22.658], [2.168, 4.457, 24.185], [4.61, 7.963, 24.131], [8.565, 6.209, 23.758], [8.426, 3.862, 20.189], [7.419, 4.459, 24.187], [1.842, 2.709, 22.37], [10.102, 2.844, 19.935], [7.03, 7.852, 18.503], [7.157, 3.192, 17.91], [8.449, 4.582, 17.292], [3.348, 7.879, 19.897], [2.169, 0.958, 24.184], [9.46, 3.901, 15.585], [0.229, 10.072, 12.924], [0.468, 1.02, 20.607], [7.091, 2.71, 22.371], [3.314, 6.208, 23.759], [3.314, 9.707, 23.758], [5.979, 4.46, 22.659], [4.927, 5.584, 14.756], [9.639, 6.361, 20.06], [9.636, 10.005, 20.003], [1.841, 9.709, 22.37], [5.731, 4.397, 20.566], [3.367, 4.856, 19.207], [2.828, 5.554, 16.39], [0.51, 4.583, 20.55], [10.133, 3.743, 18.072], [5.549, 6.339, 18.337], [8.104, 5.528, 13.793], [4.908, 2.652, 18.766], [4.647, 9.184, 16.377], [0.728, 0.959, 22.659], [8.565, 2.709, 23.76], [9.86, 4.464, 24.128], [9.814, 2.716, 22.174], [2.62, 5.984, 13.615], [7.42, 7.959, 24.184], [0.729, 7.959, 22.656], [8.564, 9.709, 23.759], [2.169, 7.957, 24.182], [9.813, 9.718, 22.172], [9.813, 6.218, 22.173], [4.687, 9.731, 20.027], [5.621, 9.41, 18.289], [3.742, 3.099, 16.106], [1.685, 8.064, 18.766], [1.841, 6.207, 22.37], [6.857, 2.656, 19.782], [5.979, 7.959, 22.658], [6.319, 7.931, 16.349], [5.978, 0.958, 22.658], [5.886, 7.936, 20.471], [7.092, 6.208, 22.372], [9.86, 7.964, 24.129], [1.876, 3.62, 14.277], [3.314, 2.708, 23.76], [4.564, 2.714, 22.176], [4.609, 4.463, 24.131], [4.61, 0.96, 24.13], [4.563, 6.217, 22.174], [1.522, 8.478, 14.005], [3.579, 1.432, 14.64], [0.299, 8.351, 15.898], [1.3, 1.689, 16.196], [6.246, 9.574, 12.876], [8.56, 8.191, 20.082], [4.986, 4.336, 17.219], [3.553, 7.797, 15.25], [3.367, 2.788, 20.076], [0.214, 1.693, 13.851], [6.064, 7.563, 13.373], [1.809, 2.45, 18.594], [0.66, 9.804, 18.62], [6.783, 4.869, 16.157], [8.166, 6.056, 18.72], [4.682, 6.004, 11.977], [2.268, 10.361, 14.752], [5.222, 10.22, 14.715], [2.859, 9.013, 17.492], [5.838, 0.9, 20.555], [1.39, 3.766, 16.561], [3.916, 0.621, 16.734]]}, "run_times": ["melt and quench of 2 cells with the learned potential PET-MAD, 64 runs (166 atoms): 2,033 to 5,588 s each on 4 vCPUs (AMD EPYC, Intel Xeon).", "r²SCAN relaxation, 128 runs (166 atoms): 487 to 14,001 s each on 16 vCPUs (AMD EPYC, Intel Xeon).", "HSE06 single point, 4 runs (166 atoms): 531 to 1,068 s each on 16 vCPUs (AMD EPYC, Intel Xeon)."]}